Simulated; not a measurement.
{"formula": "W(PO4)F", "space_group": "C2/c", "property": "relaxed structure and formation energy", "method": {"name": "r²SCAN+U (U = 3 eV on W)", "program": "dft", "known_error": "On oxides and halides with a U in our tests, it missed measured formation enthalpies by 0.03 eV per atom and volumes by 1% on average. Its competing phases and elements may have used any of our builds. Put on one zero, their energies agreed within 0.13 meV per atom in nine of ten, but about one magnetic run in fifty ended in another state."}, "notes": ["DFT took every step of the relaxation. No distortion of lower symmetry was looked for, except any that an order of spins or orbitals brings, so the crystal may be unstable against one.", "The values with spin–orbit coupling rest on a further run, with no atom moved and the spins started along c. All the others leave it out.", "The hull is built from a list of measured and predicted phases of these elements, in the same method. Most of those were relaxed by a learned potential and then loosely by DFT, which in a few left the potential's cell as it was.", "The energies of the metals with a U, and of O₂, F₂ and Cl₂, each have a shift that is fitted to measured formation enthalpies.", "In our tests on fluorides of Cr and Co, the method favoured the metal's higher valence by about 0.2 eV per metal atom, which bears on the energy above the hull.", "A label such as O1 counts that element's sites, in the structure's order.", "The formation energy is relative to W's fitted energy, black P (measured enthalpies usually start from red P or else from white P, which lies higher), O₂'s fitted energy and F₂'s fitted energy.", "Its gap is called direct or indirect in the zone of the magnetic cell, which is twice as large as the crystal's primitive cell and folds its bands.", "The formation energy isn't corrected for spin–orbit coupling.", "The gap in r²SCAN+U may be too narrow, but a U on Mo or W can also open a gap in a crystal that is really a metal.", "The magnetic orders were compared without spin–orbit coupling, which is strong on W, and can change which is lowest.", "r²SCAN+U can choose the wrong magnetic order, or give one to a crystal that really has none."], "caution": "Some of these results are doubtful; see the notes after them.", "structure": {"cell": {"a": 7.1, "b": 7.883, "c": 7.542, "beta": 116.7}, "sites": [["W", "4c", 0.25, 0.25, 0], ["P", "4e", 0, 0.0899, 0.25], ["O", "8f", 0.048, 0.203, 0.1107], ["O", "8f", 0.193, 0.0203, 0.875], ["F", "4e", 0, 0.6566, 0.25]], "relaxed_in": "r²SCAN+U (U = 3 eV on W)", "before_relaxation": {"source": "a calculated one from the Alexandria database", "space_group": "P-1", "cell": {"a": 5.38, "b": 5.382, "c": 7.716, "alpha": 107.75, "beta": 108.26, "gamma": 93.92}, "sites": [["W", "1a", 0, 0, 0], ["W", "1h", 0.5, 0.5, 0.5], ["P", "2i", 0.1023, 0.4047, 0.7521], ["O", "2i", 0.1537, 0.2299, 0.88], ["O", "2i", 0.1743, 0.6997, 0.8852], ["O", "2i", 0.1924, 0.6688, 0.3853], ["O", "2i", 0.2813, 0.3497, 0.6287], ["F", "2i", 0.3419, 0.1547, 0.2525]]}}, "values": {"formation_energy_eV_per_atom": -2.378, "energy_above_hull_meV_per_atom": 0, "band_gap_eV": 2.28, "gap_is_direct": false, "least_direct_gap_eV": 2.35, "density_g_per_cm3": 5.24, "volume_Å3_per_atom": 13.47, "magnetic_order": "antiferromagnetic", "kind_of_order_is_decided_in_this_method": true, "net_moment_μB_per_formula_unit": 0.0, "band_gap_with_spin_orbit_eV": 2.27, "dimensions_of_bonding": 3, "is_polar": false, "nearest_neighbours_Å": {"P–O": 1.53, "W–O": 1.99, "W–F": 2.06}, "neighbours": {"W": "4 O (2 at 1.99 and 2 at 2.00 Å) and 2 F at 2.06 Å [WO₄F₂ octahedron]", "P": "4 O (2 at 1.53 and 2 at 1.54 Å)", "O1": "1 P at 1.53 Å and 1 W at 1.99 Å (P–O–W 145°)", "O2": "1 P at 1.54 Å and 1 W at 2.00 Å (P–O–W 138°)", "F": "2 W at 2.06 Å (138° apart)"}, "shortest_distances_of_other_pairs_Å": {"W–W": 3.85}, "lowest_mixture_of_other_formulas": [{"formula": "WP2O7", "space_group": "P2_1", "share_of_atoms": 0.476, "formation_energy_eV_per_atom": -2.334, "structure_is_from": "the Materials Project"}, {"formula": "WO(PO4)", "space_group": "P2_12_12_1", "share_of_atoms": 0.333, "formation_energy_eV_per_atom": -2.329, "structure_is_from": "the Materials Project"}, {"formula": "WF3", "space_group": "R-3c", "share_of_atoms": 0.191, "formation_energy_eV_per_atom": -2.493, "structure_is_from": "our own calculations"}], "energy_above_that_mixture_meV_per_atom": -15}, "notes_on_the_results": {"notes": ["The crystal's relaxation began in space group P-1 with 14 atoms in the primitive cell, and ended within 0.03 Å of the higher symmetry of space group C2/c.", "Through its 4 O and 2 F, W shares corners with 2 W (W–F–W 138°) and 4 P. Through its 4 O, P shares corners with 4 W.", "No other structure of this formula was found to lie lower.", "In rougher runs, whose k-points may differ, another magnetic order lies only 2.8 meV per W above the one that is given, and has a gap in r²SCAN+U that is about 0.3 eV narrower.", "Occupations of the d shells' natural orbitals, out of 1 for each spin, with U = 3 eV on W: W, majority 0.98 × 2, 0.33, 0.25, 0.23 and minority 0.30, 0.24, 0.18, 0.12 × 2.", "The electrons with a U may settle in several states, and this is the lowest that a search found in this cell."]}, "run_times": {"relaxation_and_ground_state": ["The learned potential PET-MAD, first guess at the structure, which DFT may not use (14 atoms): 15 s on 4 vCPUs (AMD EPYC).", "r²SCAN+U single point, 35 runs: from 8 s (28 atoms, 24 k-points, spin-polarised, light settings) to 37 s (28 atoms, 60 k-points, spin-polarised, light settings) on 16 vCPUs, summing to 8.3 min.", "r²SCAN+U single point, 17 runs (14 atoms): from 13 s (45 k-points, light settings) to 24 s (48 k-points, spin-polarised, light settings) on 4 vCPUs (AMD EPYC), summing to 4.8 min.", "r²SCAN+U search for the lowest filling of the orbitals, 4 runs (spin-polarised, light settings): from 19 s (28 atoms, 8 k-points) to 3.3 min (14 atoms, 18 k-points) on 4 vCPUs (AMD EPYC), summing to 7.1 min.", "r²SCAN+U relaxation, 13 runs: from 20 s (14 atoms, 60 k-points, 14 steps) to 1.7 min (28 atoms, 120 k-points, spin-polarised, 11 steps) on 16 vCPUs (AMD EPYC), summing to 9.6 min.", "r²SCAN+U single point with band energies, 3 runs (28 atoms, spin-polarised): from 13 s (3×3×3 k-mesh, bands at 14 k-points) to 59 s (120 k-points, bands at 140 k-points) on 16 vCPUs (AMD EPYC), summing to 1.7 min.", "r²SCAN+U+SOC single point with band energies (28 atoms, 3×3×3 k-mesh, bands at 14 k-points): 3.8 min on 16 vCPUs (AMD EPYC).", "Together these used 7.0 vCPU-hours."]}}